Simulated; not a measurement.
{"material": "amorphous SiO₂/largely crystalline HfO₂ with an oxide layer of 50% Dy and 50% Sm", "family": "dipole layers between amorphous silica and largely crystalline hafnia", "design": {"dopant": "Dy", "codopant": "Sm", "share": 50}, "added_cations_1e14_per_cm2": {"Dy": 3.63, "Sm": 3.63}, "method": "Learned potentials made this structure. NEP89 quenched the two films, and PET-MAD relaxed them, and then, with every mass set to 25 u, melted the middle of the stack at 5000 K, held it at 3200 K for 4.5 ps, cooled it to 1400 K in 9 ps and then to 100 K, and relaxed it. r²SCAN in our DFT code at 500 eV (PAW, Γ point, dipole correction) then relaxed it for up to 12 steps, towards 0.12 eV/Å. Atoms tagged 0 stayed where the potentials put them, and those tagged 2 moved as one body. The undoped stacks' and crystalline oxides' values were calculated beforehand in our DFT code, with the same PAW files. A threshold shift is the vacuum step of a blank, which is the same stack with a layer of HfO₂, less this stack's. The learned potential is poor for open 4f shells, so it melted Y in place of Dy, and only the DFT relaxation tells the two apart. There Dy is trivalent, with its 4f electrons held in the core, so their levels are left out of the gap. The learned potential is poor for open 4f shells, so it melted Y in place of Sm, and only the DFT relaxation tells the two apart. There Sm is trivalent, with its 4f electrons held in the core, so their levels are left out of the gap.", "check_against_measurements": "This method missed its check: for six elements, differences between mean shifts were 0.32 V off, where 0.25 was allowed and predicting no change gives 0.44. That supports a large change's direction, and not its size. The other quantities are unchecked. Measured with Dy alone, in other stacks: about −0.25 V from a 1 nm cap, of which an unknown share reached the interface (Van Elshocht et al., Journal of Vacuum Science and Technology B 27, 209, 2009). No measured shift was compared for Sm.", "limits": "There is no silicon channel, gate metal or fixed charge, and the layer was put at the interface by hand. The potentials have no explicit long-range electrostatics. PET-MAD's energies favour large dipoles more than r²SCAN's do, so it probably exaggerates differences between layers. The slab's free faces can set its gap. The melt's height is fixed by an assumed volume for each oxide, which the added thickness mostly repeats.", "note": "This is one small glass. Its step scatters from glass to glass by 0.6 to 1.2 V, depending on the layer, so only the mean of many is a prediction. A state's shares are as our DFT code divides it among the atoms, and another division would give other shares.", "caution": "Some of these results are doubtful; see the notes after them.", "zero_of_the_shifts": "The blank only adds HfO₂ to HfO₂, which should shift nothing, yet its vacuum step lies 0.26 ± 0.05 V from that of the stack with no layer, for an unknown cause. So the zero of these shifts is unsure by about that much, and those from the blank were mostly more negative than the measured ones.", "threshold_shift_of_all_cells_V": {"mean": -0.524, "standard_error": 0.077, "cells": 128, "mean_from_the_stack_with_no_layer": -0.259}, "r2SCAN": {"vacuum_step_hafnia_less_silica_eV": -1.344, "slab_gap_eV": 3.887, "highest_filled_state_shares": {"Si": 0.01, "O": 0.95, "Hf": 0.02, "Sm": 0.02, "Dy": 0.01}, "lowest_empty_state_shares": {"Si": 0.0, "O": 0.41, "Hf": 0.58, "Sm": 0.01, "Dy": 0.0}, "threshold_shift_V": -0.589, "largest_force_left_eV_per_angstrom": 0.081, "dopants": {"Dy": {"effective_coordination_number": 5.23, "oxygen_bond_angstrom": 2.253, "share_of_its_oxygens_on_Si": 0.55, "share_of_its_oxygens_on_Hf": 0.5}, "Sm": {"effective_coordination_number": 5.78, "oxygen_bond_angstrom": 2.391, "share_of_its_oxygens_on_Si": 0.38, "share_of_its_oxygens_on_Hf": 0.67}}, "Si_O_Si_bridges": 41, "oxygens_on_one_Si": 14, "O_O_bonds": 0}, "structure_from_the_learned_potentials": {"cell_angstrom": [10.5, 10.5, 29.0], "elements": "Si O O O O Si Si O O O Si O Si O O Si Si O Si Si O O O O O O O Si O O Si O O O O O O O Si O Si Si O O Si O Si O O O O Si O O O O Si O O O Si O O Si O O Si O O Si Si Si O Hf Hf O O O O O O O O Hf O Hf O O O O O Hf O Hf O Hf O O O O O Hf Hf O O Hf Hf O O O O O Hf Hf O O O O Hf Hf O O O O Hf Hf O O O O Hf Hf O O Hf Hf O Hf Hf O O O Hf O Sm O O Sm Sm O Dy O O O Dy Dy O O O Dy Sm O O O", "tags": "00000101101101110010101010110010110000110110010101101101111000011010010022122212111111222121212112212111221211122211112212211211122222211221221111111111111111111111", "positions_angstrom": [[2.89, 8.423, 5.658], [7.888, 6.806, 6.006], [8.286, 2.009, 6.985], [9.665, 8.575, 5.51], [4.387, 8.602, 5.083], [1.978, 0.732, 14.996], [6.776, 9.222, 8.54], [4.096, 3.376, 9.75], [3.414, 6.657, 12.446], [8.072, 8.752, 7.676], [3.712, 10.271, 12.722], [5.501, 6.938, 14.203], [1.938, 3.24, 6.725], [6.788, 10.396, 9.637], [8.814, 7.424, 10.22], [8.929, 5.854, 9.773], [1.843, 8.073, 8.199], [3.144, 2.26, 6.246], [7.174, 7.244, 10.584], [1.388, 6.0, 6.2], [6.268, 2.184, 10.482], [4.971, 0.527, 5.493], [4.471, 9.039, 13.489], [1.742, 9.541, 5.301], [1.153, 5.471, 13.309], [8.966, 5.626, 8.195], [6.338, 7.877, 9.356], [1.938, 6.016, 12.027], [0.643, 9.047, 7.658], [0.4, 2.81, 6.421], [0.264, 1.308, 10.068], [2.182, 4.626, 5.962], [2.41, 9.598, 12.072], [7.334, 5.567, 10.382], [7.006, 9.18, 5.248], [5.868, 2.868, 5.937], [1.496, 6.551, 7.732], [10.315, 5.756, 5.902], [1.417, 8.896, 11.036], [6.668, 7.767, 11.957], [8.16, 8.385, 6.082], [6.254, 0.592, 11.026], [7.211, 0.232, 12.24], [10.125, 0.452, 6.03], [8.85, 5.644, 6.571], [1.653, 2.166, 10.378], [0.329, 9.528, 6.12], [2.189, 8.419, 9.703], [4.987, 1.571, 7.997], [9.57, 1.853, 10.982], [2.194, 4.882, 10.801], [9.874, 1.693, 7.002], [0.402, 10.192, 10.694], [9.381, 2.687, 15.812], [2.157, 7.042, 5.223], [6.852, 3.191, 15.247], [8.136, 2.271, 14.824], [9.811, 4.834, 10.6], [3.188, 0.836, 13.838], [5.635, 9.435, 7.413], [4.702, 1.822, 6.404], [6.578, 3.609, 8.299], [3.113, 8.473, 7.275], [4.023, 7.432, 13.774], [2.22, 1.974, 16.081], [1.97, 3.516, 8.31], [2.452, 3.538, 9.864], [10.328, 1.296, 8.487], [8.047, 4.34, 6.107], [5.445, 2.708, 9.122], [7.188, 3.207, 6.829], [5.518, 9.542, 5.8], [3.544, 1.998, 22.09], [0.043, 0.528, 23.483], [3.232, 7.31, 19.323], [7.039, 1.998, 22.094], [5.288, 4.485, 23.859], [5.294, 6.926, 23.91], [4.638, 5.823, 19.533], [5.295, 9.735, 23.856], [4.704, 0.342, 11.556], [9.132, 8.787, 13.177], [8.886, 8.312, 20.322], [4.057, 10.279, 19.788], [3.338, 1.471, 19.048], [8.793, 3.734, 17.464], [0.04, 4.526, 21.902], [0.038, 7.249, 22.097], [0.048, 9.777, 21.898], [5.329, 3.207, 20.288], [1.796, 9.732, 23.853], [1.428, 8.141, 16.53], [3.541, 4.526, 21.904], [3.584, 4.117, 19.779], [0.041, 2.001, 22.096], [7.433, 1.828, 19.619], [1.805, 8.657, 20.311], [3.541, 7.247, 22.1], [8.789, 4.485, 23.858], [8.613, 0.289, 19.96], [7.046, 7.245, 22.091], [1.746, 2.105, 18.066], [10.45, 9.513, 19.697], [1.929, 5.754, 19.86], [1.795, 1.674, 23.906], [3.544, 0.528, 23.481], [6.821, 5.543, 14.937], [8.787, 6.93, 23.917], [5.211, 8.493, 20.259], [6.782, 3.824, 18.221], [9.2, 5.567, 18.797], [3.547, 9.772, 21.899], [7.042, 5.779, 23.486], [8.79, 3.115, 22.385], [4.853, 4.839, 15.711], [7.828, 7.396, 15.312], [3.458, 9.126, 18.386], [3.219, 3.816, 17.789], [7.04, 0.53, 23.485], [8.791, 8.365, 22.382], [8.146, 1.771, 17.795], [1.789, 4.482, 23.858], [8.795, 9.738, 23.85], [0.284, 3.582, 18.083], [8.835, 7.332, 17.223], [1.791, 8.363, 22.382], [0.51, 0.523, 18.354], [8.75, 3.317, 20.218], [2.69, 6.76, 17.509], [5.289, 1.678, 23.912], [5.29, 3.118, 22.384], [5.294, 8.363, 22.383], [1.785, 6.924, 23.912], [7.042, 9.775, 21.901], [0.037, 5.778, 23.488], [7.2, 9.104, 19.48], [1.715, 3.193, 20.208], [1.792, 3.116, 22.382], [3.538, 5.777, 23.489], [5.949, 0.367, 19.321], [8.789, 1.678, 23.912], [7.042, 4.523, 21.903], [0.232, 4.718, 19.812], [0.182, 8.119, 18.239], [6.882, 5.407, 19.713], [8.591, 2.471, 13.307], [7.149, 7.255, 18.536], [9.867, 6.879, 13.981], [2.556, 5.291, 15.922], [2.129, 9.882, 15.864], [8.301, 3.764, 11.667], [8.082, 5.296, 13.425], [0.508, 6.357, 15.932], [8.236, 9.319, 17.726], [5.235, 3.147, 16.82], [9.466, 0.401, 12.783], [0.486, 0.755, 14.379], [8.187, 5.343, 16.453], [7.964, 0.626, 14.932], [9.456, 0.24, 16.528], [7.017, 8.843, 13.722], [0.99, 7.422, 11.656], [2.908, 7.298, 14.939], [10.055, 8.672, 15.864]]}, "structure_after_r2SCAN": {"cell_angstrom": [10.5, 10.5, 29.0], "elements": "Si O O O O Si Si O O O Si O Si O O Si Si O Si Si O O O O O O O Si O O Si O O O O O O O Si O Si Si O O Si O Si O O O O Si O O O O Si O O O Si O O Si O O Si O O Si Si Si O Hf Hf O O O O O O O O Hf O Hf O O O O O Hf O Hf O Hf O O O O O Hf Hf O O Hf Hf O O O O O Hf Hf O O O O Hf Hf O O O O Hf Hf O O O O Hf Hf O O Hf Hf O Hf Hf O O O Hf O Sm O O Sm Sm O Dy O O O Dy Dy O O O Dy Sm O O O", "tags": "00000101101101110010101010110010110000110110010101101101111000011010010022122212111111222121212112212111221211122211112212211211122222211221221111111111111111111111", "positions_angstrom": [[2.89, 8.423, 5.658], [7.888, 6.806, 6.006], [8.286, 2.009, 6.985], [9.665, 8.575, 5.51], [4.387, 8.602, 5.083], [2.096, 0.617, 14.85], [6.776, 9.222, 8.54], [4.117, 3.336, 9.747], [3.57, 6.555, 12.33], [8.072, 8.752, 7.676], [3.793, 10.146, 12.636], [5.574, 6.825, 14.233], [1.938, 3.24, 6.725], [6.846, 10.418, 9.594], [8.799, 7.372, 10.244], [8.894, 5.806, 9.778], [1.843, 8.073, 8.199], [3.144, 2.26, 6.246], [7.149, 7.202, 10.582], [1.388, 6.0, 6.2], [6.284, 2.162, 10.478], [4.971, 0.527, 5.493], [4.529, 8.919, 13.424], [1.742, 9.541, 5.301], [1.42, 5.266, 13.302], [8.966, 5.626, 8.195], [6.333, 7.892, 9.364], [2.088, 5.903, 11.998], [0.643, 9.047, 7.658], [0.4, 2.81, 6.421], [0.305, 1.241, 10.039], [2.182, 4.626, 5.962], [2.455, 9.49, 12.054], [7.294, 5.533, 10.328], [7.006, 9.18, 5.248], [5.868, 2.868, 5.937], [1.496, 6.551, 7.732], [10.315, 5.756, 5.902], [1.439, 8.796, 11.048], [6.636, 7.703, 11.956], [8.16, 8.385, 6.082], [6.298, 0.553, 10.996], [7.25, 0.209, 12.203], [10.125, 0.452, 6.03], [8.85, 5.644, 6.571], [1.7, 2.086, 10.346], [0.329, 9.528, 6.12], [2.193, 8.33, 9.712], [4.987, 1.571, 7.997], [9.592, 1.773, 10.913], [2.23, 4.814, 10.752], [9.874, 1.693, 7.002], [0.456, 10.116, 10.668], [9.586, 2.532, 15.611], [2.157, 7.042, 5.223], [6.99, 2.951, 15.111], [8.303, 2.097, 14.697], [9.773, 4.777, 10.597], [3.327, 0.752, 13.727], [5.635, 9.435, 7.413], [4.702, 1.822, 6.404], [6.578, 3.609, 8.299], [3.113, 8.473, 7.275], [4.139, 7.306, 13.691], [2.304, 1.89, 15.881], [1.97, 3.516, 8.31], [2.477, 3.469, 9.843], [10.328, 1.296, 8.487], [8.047, 4.34, 6.107], [5.464, 2.69, 9.118], [7.188, 3.207, 6.829], [5.518, 9.542, 5.8], [3.838, 1.636, 21.869], [0.337, 0.165, 23.262], [3.432, 6.945, 19.022], [7.333, 1.635, 21.874], [5.582, 4.123, 23.639], [5.588, 6.564, 23.69], [4.87, 5.505, 19.242], [5.589, 9.372, 23.635], [4.748, 0.22, 11.45], [9.192, 8.693, 13.018], [9.17, 7.994, 20.102], [4.319, 9.873, 19.535], [3.599, 1.046, 18.785], [9.036, 3.479, 17.29], [0.334, 4.163, 21.682], [0.332, 6.887, 21.877], [0.342, 9.414, 21.678], [5.584, 2.858, 20.071], [2.09, 9.369, 23.633], [1.667, 7.937, 16.309], [3.834, 4.164, 21.684], [3.855, 3.816, 19.593], [0.335, 1.638, 21.876], [7.668, 1.536, 19.386], [2.119, 8.348, 20.076], [3.835, 6.884, 21.879], [9.083, 4.123, 23.638], [8.866, -0.003, 19.756], [7.339, 6.882, 21.871], [2.0, 1.814, 17.926], [10.705, 9.234, 19.491], [2.187, 5.408, 19.693], [2.089, 1.311, 23.686], [3.838, 0.165, 23.26], [6.904, 5.347, 14.858], [9.081, 6.567, 23.697], [5.525, 8.156, 20.042], [7.031, 3.468, 18.048], [9.486, 5.285, 18.604], [3.841, 9.409, 21.679], [7.336, 5.417, 23.266], [9.084, 2.753, 22.164], [4.988, 4.576, 15.545], [8.031, 7.156, 15.17], [3.755, 8.736, 18.087], [3.456, 3.476, 17.639], [7.334, 0.167, 23.265], [9.085, 8.003, 22.162], [8.453, 1.488, 17.594], [2.083, 4.119, 23.638], [9.089, 9.376, 23.63], [0.556, 3.321, 17.857], [9.155, 7.037, 16.992], [2.084, 8.0, 22.162], [0.737, 0.264, 18.184], [9.046, 2.996, 19.994], [2.789, 6.4, 17.266], [5.583, 1.316, 23.692], [5.584, 2.755, 22.164], [5.588, 8.001, 22.163], [2.079, 6.562, 23.692], [7.336, 9.413, 21.681], [0.33, 5.415, 23.267], [7.494, 8.824, 19.244], [1.989, 2.831, 19.974], [2.086, 2.753, 22.162], [3.832, 5.415, 23.269], [6.213, 0.045, 19.079], [9.083, 1.316, 23.691], [7.336, 4.16, 21.683], [0.484, 4.388, 19.604], [0.463, 7.893, 18.017], [7.167, 5.171, 19.523], [8.719, 2.348, 13.186], [7.438, 7.015, 18.286], [9.948, 6.716, 13.765], [2.497, 4.878, 15.659], [2.267, 9.794, 15.765], [8.253, 3.605, 11.567], [8.038, 5.084, 13.271], [0.49, 6.112, 15.874], [8.578, 9.059, 17.507], [5.422, 2.894, 16.67], [9.536, 0.298, 12.665], [0.62, 0.577, 14.211], [8.304, 5.074, 16.322], [8.177, 0.448, 14.797], [9.756, 0.008, 16.339], [7.1, 8.791, 13.787], [1.074, 7.299, 11.703], [2.943, 7.142, 14.771], [10.335, 8.446, 15.576]]}, "notes_on_the_results": {"known_limit": "Where our DFT code holds a lanthanide's 4f shell in the core, it uses pslibrary's PAW files with an added f projector. That projector was set by agreement with VASP, so a repeat in VASP isn't wholly independent. "}, "run_times": ["melt and quench of 2 cells with the learned potential PET-MAD, 64 runs (164 atoms): 3,714 to 6,602 s each on 4 vCPUs (AMD EPYC).", "r²SCAN relaxation in our DFT code, 128 runs (164 atoms): 125 to 1,239 s each on 16 vCPUs (AMD EPYC, Intel Xeon).", "HSE06 single point in our DFT code, 4 runs (164 atoms): 522 to 854 s each on 16 vCPUs (AMD EPYC, Intel Xeon)."]}